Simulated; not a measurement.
{"guest": "Ir", "face": "RuAl(100)", "about": "Ir in place of Ru, from the face inwards. That bears on whether it gathers at the face of a growing film of RuAl, or is buried in it. The face was cut from the crystal with a = 2.99 Å, with Al outermost.", "method": "Plane-wave PAW DFT in VASP 6.6.1, with its usual datasets at 450 eV. rev-vdW-DF2 made the structures, from the proposals of the learned potential PET-MAD. RPBE, BEEF-vdW and r²SCAN+rVV10 are single points on those, with all lengths scaled to each one's own lattice. The face is an ideal one, in a small cell with no other defect, and energies are electronic unless they say otherwise. The slab is Al40Ru32, 11.8 Å thick with its lowest 24 atoms held, in a cell of 0.72 nm² by 25.5 Å. Its k-mesh is 3×3 for structures and 4×4 shifted for energies, which are extrapolated from a Gaussian smearing of 0.2 eV, and have a dipole correction. The slab's runs have no spin, and each state was tested for a magnet from one start in rev-vdW-DF2. Against rev-vdW-DF2's, lengths are +1.0% in RPBE, +0.6% in BEEF-vdW, -0.4% in r²SCAN+rVV10. The guest is counted from solid Ir, and the atom that it replaces from solid Ru, which needn't be in equilibrium with this compound.", "search": "One Ru atom was replaced in each of 2 of its planes. At each site, PET-MAD relaxed 32 starts up to 1.5 Å off the site, and DFT the lowest one or two that stayed within 2.4 Å of it and left the other atoms on theirs. Any structure in which whole planes of the film had slid was set aside, even if lower, since these values are for the unfaulted film. The guest may be lower between the atoms, on top of the face, or where a neighbour has filled the site, none of which is sought here, and nor is any barrier.", "known_errors": ["Our check against measurements, mostly quoted ones, had only lone atoms in pure metals, with no halogen and only two on a lattice site. It added the interstitials' zero-point energies. For the deepest H's energy against the enthalpy of solution in the bulk, in 14 cases (H), rev-vdW-DF2 was off by a mean 0.11 eV (24% of their mean size), and by 21% in the changes between them, which met our mark. The first figure is 42% in RPBE, 52% in BEEF-vdW and 23% in r²SCAN+rVV10. For the face's state against the deepest, beside the enthalpy of segregation, in 15 cases (C, S, Si and H), rev-vdW-DF2 was off by a mean 0.29 eV (23% of their mean size), and by 56% in the changes between them, which missed our mark. The first figure is 25% in RPBE, 25% in BEEF-vdW and 30% in r²SCAN+rVV10. Those on a lattice site were off by 0.70 eV (50%) and 0.75 eV (79%), against measurements that we had marked beforehand as weak.", "In random samples, the differences between a case's states and tops moved by a mean 0.01 eV (1% of their mean size) and at most 0.10 eV, in 174 cases, with two more k-points each way in rev-vdW-DF2. Lone atoms' formation energies then moved by a mean 0.01 eV (1% of their mean size) and at most 0.14 eV, in 171 cases. The Bader charges' grid wasn't tested.", "Our DFT code, a second code with its own datasets, differed on the energies between states and tops by a mean 0.02 eV (1% of their mean size) and at most 0.14 eV, in 122 cases, and in r²SCAN+rVV10 by a mean 0.02 eV (1% of their mean size) and at most 0.15 eV, in 122 cases. It didn't repeat the formation energies.", "On lattice sites, a larger slab moved those differences in rev-vdW-DF2 by a mean 0.11 eV (13% of their mean size) and at most 0.53 eV, in 18 cases, and the formation energies by a mean 0.09 eV (5% of their mean size) and at most 0.59 eV, in 20 cases.", "Between the atoms, a larger slab moved those differences in rev-vdW-DF2 by a mean 0.08 eV (4% of their mean size) and at most 0.37 eV, in 9 cases, and the formation energies by a mean 0.05 eV (4% of their mean size) and at most 0.20 eV, in 9 cases.", "With three times the starts, on the same potential, 1 of 119 states and 1 of 15 tops were new or over 0.05 eV lower."], "sites": [{"site_under_the_outermost_atoms_Å": 1.3, "the_guest_lies": "in the site", "formation_energy_eV": {"rev-vdW-DF2": -0.64, "RPBE": -0.63, "BEEF-vdW": -0.58, "r²SCAN+rVV10": -0.73, "range": "0.15 eV, 23% of their mean size", "signs": "agree"}, "energy_over_that_at_4.3_Å_eV": {"rev-vdW-DF2": 0.23, "RPBE": 0.21, "BEEF-vdW": 0.23, "r²SCAN+rVV10": 0.25, "range": "0.04 eV, 17% of their mean size", "signs": "agree"}, "in_rev-vdW-DF2": {"move_off_the_site_Å": 0.02, "height_over_the_clean_face's_outermost_atoms_Å": -1.27, "nearest_neighbours_Å": {"Al": [2.5, 2.5, 2.5, 2.5, 2.64, 2.64, 2.64, 2.64], "Ru": [2.97, 2.97, 2.97, 2.98, 3.02]}, "bader_charge_e": -2.79, "largest_move_of_a_film_atom_Å": 0.04, "it_and_its_neighbours_Å": "Ir 0.00 0.00 -1.27; Al 2.14 0.00 0.03; Al 0.00 -2.14 0.03; Al 0.00 2.14 0.03; Al -2.14 0.00 0.03; Al 2.13 0.00 -2.83; Al 0.00 -2.13 -2.83; Al 0.00 2.13 -2.83; Al -2.13 0.00 -2.83; Ru -2.10 2.10 -1.24; Ru -2.10 -2.10 -1.24; Ru 2.10 2.10 -1.24; Ru 2.10 -2.10 -1.24; Ru 0.00 0.00 -4.30"}}, {"site_under_the_outermost_atoms_Å": 4.3, "the_guest_lies": "in the site", "formation_energy_eV": {"rev-vdW-DF2": -0.86, "RPBE": -0.84, "BEEF-vdW": -0.81, "r²SCAN+rVV10": -0.98, "range": "0.17 eV, 19% of their mean size", "signs": "agree"}, "in_rev-vdW-DF2": {"move_off_the_site_Å": 0.01, "height_over_the_clean_face's_outermost_atoms_Å": -4.3, "nearest_neighbours_Å": {"Al": [2.6, 2.6, 2.6, 2.6, 2.6, 2.6, 2.6, 2.6], "Ru": [2.98, 2.99, 2.99, 2.99, 2.99, 3.03]}, "bader_charge_e": -2.43, "largest_move_of_a_film_atom_Å": 0.02, "it_and_its_neighbours_Å": "Ir 0.00 0.00 -4.30; Al 2.13 0.00 -2.81; Al 0.00 -2.13 -2.81; Al -2.13 0.00 -2.81; Al 0.00 2.13 -2.81; Al 0.00 -2.13 -5.80; Al -2.13 0.00 -5.80; Al 2.13 0.00 -5.80; Al 0.00 2.13 -5.80; Ru 0.00 0.00 -7.28; Ru -2.11 2.11 -4.30; Ru -2.11 -2.11 -4.30; Ru 2.11 -2.11 -4.30; Ru 2.11 2.11 -4.30; Ru 0.00 0.00 -1.27"}}], "doubts": ["Some of these results are doubtful; see the notes after them."], "notes_on_the_results": {"doubts": ["The state at 4.3 Å may be a magnet, as its test with spin gave no usable energy."]}, "run_times": ["rev-vdW-DF2 single points on a crystal at several volumes in VASP, 3 runs (1 to 2 atoms): 359 to 379 s each on 16 vCPUs (AMD EPYC).", "RPBE single points on a crystal at several volumes in VASP, 3 runs (1 to 2 atoms): 29 to 45 s each on 16 vCPUs (AMD EPYC).", "BEEF-vdW single points on a crystal at several volumes in VASP, 3 runs (1 to 2 atoms): 226 to 384 s each on 16 vCPUs (AMD EPYC, Intel Xeon).", "r²SCAN+rVV10 single points on a crystal at several volumes in VASP, 3 runs (1 to 2 atoms): 80 to 132 s each on 16 vCPUs (AMD EPYC).", "a search with the learned potential PET-MAD, 3 runs (72 atoms): 42 to 66 s each on 16 vCPUs (AMD EPYC, Intel Xeon).", "rev-vdW-DF2 relaxation of a slab in VASP, with the learned potential PET-MAD choosing the steps, 4 runs (72 atoms): 720 to 1,344 s each on 16 vCPUs (AMD EPYC, Intel Xeon).", "rev-vdW-DF2 single point on a slab in VASP, with Bader's charges by critic2, 6 runs (72 atoms): 473 to 2,813 s each on 16 vCPUs (AMD EPYC, Intel Xeon).", "RPBE, BEEF-vdW and r²SCAN+rVV10 single points on a slab in VASP, 3 runs (72 atoms): 2,723 to 4,107 s each on 16 vCPUs (AMD EPYC, Intel Xeon).", "rev-vdW-DF2 test for spin in VASP, 3 runs (72 atoms): 1,904 to 2,568 s each on 16 vCPUs (AMD EPYC)."]}